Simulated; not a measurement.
{"formula": "Ba2SiO4", "space_group": "Pnma", "property": "the band gap as a Kohn–Sham gap plus an explicit derivative discontinuity", "method": {"name": "the GLLB-SC potential, starting from the crystal as relaxed in r²SCAN", "program": "GPAW 26.7.0", "run_in": "GLLB-SC", "in_general": "Kuisma and colleagues' potential (2010) models exact exchange, and jumps when an electron is added. It runs self-consistently on the ground state's structure, in any antiferromagnetic order, without spin–orbit coupling. Against measured gaps (Tran and Blaha's list, 2017), at measured cells, ours err by 0.35 eV without bias for 29 common s–p semiconductors. They average 0.8 eV too high for 19 wide-gap insulators, and 0.9 too low for four copper(I) compounds. GPAW gives the levels and the discontinuity, and our own scripts find the band edges. Any check in JDFTx uses pseudopotentials from an atomic solver of our own, since it can't read GPAW's files."}, "structure": {"cell": {"a": 7.521, "b": 5.802, "c": 10.257}, "sites": [["Ba", "4c", 0.0086, 0.25, 0.1943], ["Ba", "4c", 0.3389, 0.25, 0.9155], ["Si", "4c", 0.272, 0.25, 0.5794], ["O", "4c", 0.194, 0.25, 0.4291], ["O", "4c", 0.4886, 0.25, 0.584], ["O", "8d", 0.1929, 0.0189, 0.6499]], "relaxed_in": "r²SCAN", "starting_structure": "a calculated one from the Materials Project"}, "values": {"band_gap_in_GLLB-SC_in_eV": 8.66, "excess_of_the_least_direct_gap_over_the_band_gap_in_GLLB-SC_in_eV": 0.05}, "notes_on_the_results": {"notes": ["Band gap in GLLB-SC, by GPAW, on the structure that r²SCAN gave: 8.66 eV, indirect, from a point near k = (0, 0.29, 0) to Γ. The least direct gap is 8.70 eV, at Γ. Here k is in the reciprocal axes of the conventional cell.", "The Kohn–Sham levels lie 6.30 eV apart, and the derivative discontinuity raises the empty ones by 2.35 eV.", "Band gap in r²SCAN itself, by our DFT code in the ground state: 5.40 eV, direct, at Γ."]}, "run_times": {"this_calculation": ["GPAW, GLLB-SC ground state and band-edge search (28 atoms, 24 k-points): 49 min on 16 vCPUs (AMD EPYC)."]}}